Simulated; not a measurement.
{"formula": "Mg4AuGa", "space_group": "R-3m", "property": "Mössbauer parameters", "of": {"nucleus": "197Au"}, "method": {"name": "r²SCAN", "program": "dft", "known_error": "Those of linear gold(I) were 11 to 38% too small, and those of square-planar gold(III) up to 1.9 mm/s off, most of all where the measured one is near zero."}, "notes": ["Spin–orbit coupling is left out, which can move the gradients at and beside Au. In our tests it moved some heavy elements' by next to nothing, and Bi's in Bi₂Se₃ by over half.", "The line was fitted to shifts from −1.47 to +2.45 mm/s, so one outside that range may be further off."], "caution": "The crystal's structure or ground state is in some doubt; see the notes after the results.", "structure": {"cell": {"a": 4.538, "c": 22.219}, "sites": [["Mg", "6c", 0, 0, 0.1251], ["Mg", "6c", 0, 0, 0.3743], ["Au", "3a", 0, 0, 0], ["Ga", "3b", 0, 0, 0.5]], "relaxed_in": "r²SCAN", "starting_structure": "a calculated one from the Alexandria database"}, "values": {"sites": {"Au": {"isomer_shift_mm_per_s": null, "quadrupole_splitting_mm_per_s": -0.03, "Vzz_1e21_V_per_m2": -0.26, "asymmetry": 0, "Vzz_axis": "along c (towards a neighbouring Mg)"}}}, "ground_state": {"method": "r²SCAN", "program": "dft", "energy_above_hull_meV_per_atom": 74, "magnetic_order": "none"}, "notes_on_the_results": {"notes": ["The parameters are for atoms at rest. Velocities are for the γ ray of 77.3 keV. The splitting has the sign of eQVzz, for the ground level's tabulated quadrupole moment Q of +547 mb (Stone, IAEA, INDC(NDS)-0833, 2021).", "At Au the isomer shift comes out as +6.32 mm/s.", "By Löwdin's projections in the DFT code, Au's d orbitals hold 9.86 electrons, and dxy + dx²−y² − (dxz + dyz)/2 − dz² is 0.00, with z along the axis of Vzz. These counts move charge from anions to cations, so they compare only between sites with like neighbours, and to about 0.03 electron. A positive imbalance makes Vzz more positive, but uneven p orbitals, which aren't counted, often outweigh it.", "The isomer shift is against a source in Pt, from the density at the nucleus by a straight line that is fitted to the measured shifts of 12 sites. It misses those by nearly a fifth of their range, so the shift isn't given as a value.", "The remaining notes are on the crystal's structure and ground state.", "The crystal's relaxation moved far from the starting structure.", "The crystal's relaxation began in space group C2/m with 6 atoms in the primitive cell, and ended within 0.03 Å of the higher symmetry of space group R-3m."]}, "run_times": {"this_property": ["r²SCAN single point with electric field gradients (6 atoms, 2,916 k-points): 68 s on 4 vCPUs (Intel Xeon).", "r²SCAN single point with electric field gradients on a coarser k-mesh as a check (6 atoms, 1,372 k-points): 41 s on 4 vCPUs (Intel Xeon).", "r²SCAN single point (6 atoms, 864 k-points): 19 s on 4 vCPUs (AMD EPYC).", "Together these used 8.5 vCPU-minutes."]}}